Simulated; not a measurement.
{"formula": "BaCaTaN3", "space_group": "Cmcm", "property": "relaxed structure and formation energy", "method": {"name": "r²SCAN", "program": "dft", "known_error": "On compounds other than oxides and halides in our tests, it missed measured formation enthalpies by 0.06 eV per atom and volumes by 1.6% on average. Its competing phases and elements may have used any of our builds. Put on one zero, their energies agreed within 0.13 meV per atom in nine of ten, but about one magnetic run in fifty ended in another state."}, "notes": ["A learned potential took the relaxation's first steps, and DFT finished it. No distortion of lower symmetry was looked for, except any that an order of spins or orbitals brings, so the crystal may be unstable against one.", "The values with spin–orbit coupling rest on a further run, with no atom moved. All the others leave it out.", "The hull is built from a list of measured and predicted phases of these elements, in the same method. Most of those were relaxed by a learned potential and then loosely by DFT, which in a few left the potential's cell as it was.", "In our tests the cohesive energies of 22 transition metals missed by 0.4 eV per atom on average, and a compound carries its elements' errors in proportion.", "A label such as N1 counts that element's sites, in the structure's order.", "The formation energy is relative to bcc Ba, fcc Ca, bcc Ta and N₂ molecules.", "Our list of phases has no other structure of this formula, so none was compared.", "The gap in r²SCAN is typically 20 to 30% too narrow, by our tests."], "values": {"formation_energy_eV_per_atom": -1.392, "energy_above_hull_meV_per_atom": 8, "cohesive_energy_eV_per_atom": 5.8, "band_gap_eV": 2.36, "gap_is_direct": false, "least_direct_gap_eV": 2.41, "density_g_per_cm3": 6.68, "volume_Å3_per_atom": 16.6, "magnetic_order": "none", "formation_energy_with_spin_orbit_eV_per_atom": -1.391, "band_gap_with_spin_orbit_eV": 2.34, "least_direct_gap_with_spin_orbit_eV": 2.36, "dimensions_of_bonding": 3, "is_polar": false, "nearest_neighbours_Å": {"Ta–N": 1.91, "Ca–N": 2.35, "Ba–N": 2.93}, "neighbours": {"Ba": "12 N (4 at 2.93 to 3.02 and 8 at 3.50 to 3.58 Å), 1 Ta at 3.50 Å and 5 Ca (2 at 3.53, 1 at 3.61 and 2 at 3.66 Å) [distorted BaN₁₂ cuboctahedron]", "Ca": "5 N (4 at 2.35 and 1 at 2.37 Å) [CaN₅ square pyramid]", "Ta": "5 N (1 at 1.91 and 4 at 2.07 Å) and 2 Ta at 3.16 Å [TaN₅ square pyramid]", "N1": "1 Ta at 1.91 Å, 1 Ca at 2.37 Å and 4 Ba (2 at 2.93 and 2 at 3.02 Å)", "N2": "2 Ta at 2.07 Å (99° apart), 2 Ca at 2.35 Å and 4 Ba (2 at 3.50 and 2 at 3.58 Å)"}, "shortest_distances_of_other_pairs_Å": {"Ca–Ca": 3.31, "Ca–Ta": 3.33}, "lowest_mixture_of_other_formulas": [{"formula": "Ba2TaN3", "space_group": "C2/c", "share_of_atoms": 0.5, "formation_energy_eV_per_atom": -1.321, "structure_is_from": "the Materials Project"}, {"formula": "Ca2TaN3", "space_group": "Cmc2_1", "share_of_atoms": 0.5, "formation_energy_eV_per_atom": -1.48, "structure_is_by_analogy": true}], "energy_above_that_mixture_meV_per_atom": 8}, "structure": {"cell": {"a": 6.022, "b": 11.388, "c": 5.809}, "sites": [["Ba", "4c", 0, 0.2468, 0.25], ["Ca", "4c", 0, 0.9299, 0.25], ["Ta", "4c", 0, 0.5544, 0.25], ["N", "4c", 0, 0.7222, 0.25], ["N", "8e", 0.2766, 0, 0]], "relaxed_in": "r²SCAN", "before_relaxation": {"source": "a calculated one from the Alexandria database", "space_group": "Cmcm", "cell": {"a": 6.061, "b": 11.503, "c": 5.846}, "sites": [["Ba", "4c", 0, 0.2481, 0.25], ["Ca", "4c", 0, 0.9303, 0.25], ["Ta", "4c", 0, 0.5547, 0.25], ["N", "4c", 0, 0.7225, 0.25], ["N", "8e", 0.2765, 0, 0]]}}, "notes_on_the_results": {"notes": ["Through its 12 N, Ba shares faces with 4 Ba, 5 Ca and 5 Ta, edges with 8 Ba, and corners with 4 Ba, 4 Ca and 4 Ta. Through its 5 N, Ca shares faces with 5 Ba, edges with 2 Ca and 2 Ta, and corners with 4 Ba and 5 Ta. Through its 5 N, Ta shares faces with 5 Ba, edges with 2 Ca and 2 Ta, and corners with 4 Ba and 5 Ca.", "No moments survive from a start with parallel spins.", "The band gap is indirect, from a point near k = (0.33, 1, 0) to the zone-boundary point k = (0, 1, 0). The least direct gap lies at Γ. Here k is in the reciprocal axes of the conventional cell."]}, "run_times": {"relaxation_and_ground_state": ["The learned potential PET-MAD, first guess at the structure, which DFT may not use (12 atoms): 10 s on 4 vCPUs (AMD EPYC).", "r²SCAN single point, 3 runs (12 atoms): from 6 s (36 k-points) to 14 s (200 k-points) on 4 vCPUs (AMD EPYC), summing to 31 s.", "r²SCAN relaxation (12 atoms, 48 k-points, 6 steps): 19 s on 4 vCPUs (AMD EPYC).", "r²SCAN single point with band energies, 3 runs (12 atoms, 48 k-points): from 7 s (bands at 11 k-points) to 15 s (bands at 59 k-points) on 4 vCPUs (AMD EPYC), summing to 36 s.", "r²SCAN+SOC single point with band energies (12 atoms, 36 k-points, bands at 11 k-points): 7 s on 16 vCPUs (AMD EPYC).", "Together these used 8.3 vCPU-minutes."]}}